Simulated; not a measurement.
{"formula": "Ba7Ca2Mn5O20", "space_group": "R-3m", "property": "relaxed structure and formation energy", "method": {"name": "r²SCAN+U (U = 1.7 eV on Mn)", "program": "dft", "known_error": "On oxides and halides with a U in our tests, it missed measured formation enthalpies by 0.03 eV per atom and volumes by 1% on average. Its competing phases and elements may have used any of our builds. Put on one zero, their energies agreed within 0.13 meV per atom in nine of ten, but about one magnetic run in fifty ended in another state."}, "notes": ["The hull is built from a list of measured and predicted phases of these elements, in the same method. Most of those were relaxed by a learned potential and then loosely by DFT, which in a few left the potential's cell as it was.", "The energies of the metals with a U, and of O₂, F₂ and Cl₂, each have a shift that is fitted to measured formation enthalpies.", "A label such as Ba1 counts that element's sites, in the structure's order.", "The formation energy is relative to bcc Ba, fcc Ca, Mn's fitted energy and O₂'s fitted energy.", "Our list of phases has no other structure of this formula, so none was compared.", "Its gap is called direct or indirect in the zone of the magnetic cell, which is twice as large as the crystal's primitive cell and folds its bands.", "In our tests on oxides, the gap in r²SCAN with a U missed measured ones by 0.5 eV on average, and was about as often too wide as too narrow.", "r²SCAN+U can choose the wrong magnetic order, or give one to a crystal that really has none."], "caution": "Some of these results are doubtful; see the notes after them.", "structure": {"cell": {"a": 5.821, "c": 51.426}, "sites": [["Ba", "3a", 0, 0, 0], ["Ba", "6c", 0, 0, 0.1457], ["Ba", "6c", 0, 0, 0.2269], ["Ba", "6c", 0, 0, 0.3882], ["Ca", "6c", 0, 0, 0.0745], ["Mn", "3b", 0, 0, 0.5], ["Mn", "6c", 0, 0, 0.3029], ["Mn", "6c", 0, 0, 0.4509], ["O", "6c", 0, 0, 0.3351], ["O", "18h", 0.1465, 0.8535, 0.4767], ["O", "18h", 0.1528, 0.8472, 0.5691], ["O", "18h", 0.1578, 0.8422, 0.7089]], "relaxed_in": "r²SCAN+U (U = 1.7 eV on Mn)", "before_relaxation": {"source": "a calculated one from the Materials Project", "space_group": "R-3m", "cell": {"a": 5.906, "c": 52.275}, "sites": [["Ba", "3a", 0, 0, 0], ["Ba", "6c", 0, 0, 0.1457], ["Ba", "6c", 0, 0, 0.2268], ["Ba", "6c", 0, 0, 0.3879], ["Ca", "6c", 0, 0, 0.0746], ["Mn", "3b", 0, 0, 0.5], ["Mn", "6c", 0, 0, 0.303], ["Mn", "6c", 0, 0, 0.4506], ["O", "6c", 0, 0, 0.3352], ["O", "18h", 0.1466, 0.8534, 0.4766], ["O", "18h", 0.1536, 0.8464, 0.5694], ["O", "18h", 0.1584, 0.8416, 0.7088]]}}, "values": {"formation_energy_eV_per_atom": -2.644, "energy_above_hull_meV_per_atom": 0, "band_gap_eV": 1.5, "gap_is_direct": false, "least_direct_gap_eV": 1.63, "density_g_per_cm3": 5.4, "volume_Å3_per_atom": 14.8, "magnetic_order": "antiferromagnetic", "kind_of_order_is_decided_in_this_method": true, "net_moment_μB_per_formula_unit": 0.0, "dimensions_of_bonding": 3, "is_polar": false, "nearest_neighbours_Å": {"Mn–O": 1.66, "Ca–O": 2.17, "Ba–O": 2.68}, "neighbours": {"Ba1": "12 O (6 at 2.80 and 6 at 3.36 Å)", "Ba2": "12 O (6 at 2.92, 3 at 2.96 and 3 at 3.07 Å) [BaO₁₂ anticuboctahedron]", "Ba3": "12 O (3 at 2.68, 6 at 2.95 and 3 at 3.66 Å) and 3 Mn at 3.41 Å [BaO₁₂ cuboctahedron]", "Ba4": "10 O (3 at 2.68, 1 at 2.73 and 6 at 2.98 Å)", "Ca": "6 O (3 at 2.17 and 3 at 2.43 Å) [CaO₆ octahedron, uneven bonds, angles 78 to 94°]", "Mn1 and Mn3": "6 O at 1.85 to 1.99 Å [MnO₆ octahedron, angles 80 to 95°]", "Mn2": "4 O (1 at 1.66 and 3 at 1.70 Å) [MnO₄ tetrahedron]", "O1": "1 Mn at 1.66 Å and 4 Ba (1 at 2.73 and 3 at 3.36 Å)", "O2": "2 Mn at 1.90 and 1.99 Å (81° apart) and 4 Ba (1 at 2.68, 2 at 2.92 and 1 at 2.96 Å)", "O3": "1 Mn at 1.85 Å, 1 Ca at 2.17 Å and 4 Ba (1 at 2.68, 2 at 2.95 and 1 at 3.07 Å)", "O4": "1 Mn at 1.70 Å, 1 Ca at 2.43 Å and 4 Ba (1 at 2.80, 2 at 2.98 and 1 at 3.66 Å)"}, "shortest_distances_of_other_pairs_Å": {"Mn–Mn": 2.52, "Ba–Mn": 3.23, "Ba–Ca": 3.51, "Ba–Ba": 3.92}, "lowest_mixture_of_other_formulas": [{"formula": "Ba6Mn5O16", "space_group": "Cmce", "share_of_atoms": 0.794, "formation_energy_eV_per_atom": -2.586, "structure_is_from": "the Materials Project"}, {"formula": "CaO", "space_group": "Fm-3m", "share_of_atoms": 0.118, "formation_energy_eV_per_atom": -3.293, "structure_is_from": "the Materials Project"}, {"formula": "BaO2", "space_group": "I4/mmm", "share_of_atoms": 0.088, "formation_energy_eV_per_atom": -2.186, "structure_is_from": "the Materials Project"}], "energy_above_that_mixture_meV_per_atom": -10}, "notes_on_the_results": {"notes": ["A learned potential took the relaxation's first steps, and DFT finished it. Its relaxation looked for no distortion of lower symmetry, except any that an order of spins or orbitals brings. A separate calculation of its harmonic phonons, in the same method, gave an imaginary mode. That may mean that the crystal would distort at 0 K, but in a metal or a magnet it can also be only an error of that calculation. These values are for the structure as given.", "Through its 10 to 12 O, each Ba shares faces with 6 to 7 Ba, 1 to 3 Ca and 0 to 6 Mn, edges with 0 to 6 Ba and 0 to 6 Mn, and corners with 6 to 9 Ba and 0 to 3 Mn. Through its 6 O, Ca shares faces with 8 Ba, and corners with 6 Mn. Through its 6 O, Mn1 shares faces with 6 Ba and 2 Mn, and corners with 6 Ba. Through its 4 O, Mn2 shares a face with 1 Ba, edges with 6 Ba, and corners with 1 Ba and 3 Ca. Through its 6 O, Mn3 shares faces with 7 Ba and 1 Mn, and corners with 3 Ba and 3 Ca.", "The relaxed crystal is itself among the listed phases, one from the Materials Project, and the Materials Project or the COD lists a sample in its space group.", "Occupations of the d shells' natural orbitals, out of 1 for each spin, with U = 1.7 eV on Mn: Mn1, majority 0.99 × 3, 0.49 × 2 and minority 0.34 × 2, 0.14 × 3; Mn2, majority 0.99 × 2, 0.50, 0.47 × 2 and minority 0.39, 0.38 × 2, 0.26 × 2; Mn3, majority 0.99 × 3, 0.48 × 2 and minority 0.33 × 2, 0.15, 0.14 × 2.", "The electrons with a U may settle in several states, and this is the lowest that a search found in this cell."]}, "run_times": {"relaxation_and_ground_state": ["The learned potential PET-OMat, first guess at the structure, which DFT may not use (34 atoms): 10 s on 4 vCPUs (AMD EPYC).", "r²SCAN+U single point, 12 runs (34 atoms, 25 k-points): from 13 s (light settings) to 42 s (spin-polarised, light settings) on 4 vCPUs (AMD EPYC), summing to 5.8 min.", "r²SCAN+U single point, 18 runs (spin-polarised): from 13 s (68 atoms, 16 k-points, light settings) to 50 s (68 atoms, 50 k-points) on 16 vCPUs (AMD EPYC), summing to 7.2 min.", "r²SCAN+U search for the lowest filling of the orbitals (34 atoms, 16 k-points, spin-polarised, light settings): 1.8 min on 4 vCPUs (AMD EPYC).", "r²SCAN+U search for the lowest filling of the orbitals (68 atoms, 4 k-points, spin-polarised, light settings): 35 s on 16 vCPUs (AMD EPYC).", "r²SCAN+U relaxation, 3 runs (spin-polarised, 7 steps): from 19 s (34 atoms, 25 k-points) to 53 s (68 atoms, 12 k-points) on 16 vCPUs (AMD EPYC), summing to 96 s.", "r²SCAN+U single point with band energies, 2 runs (68 atoms, 50 k-points, spin-polarised): 1.7 min (bands at 21 k-points) and 2.3 min (bands at 46 k-points) on 16 vCPUs (AMD EPYC).", "Together these used 4.1 vCPU-hours."]}}